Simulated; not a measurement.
{"formula": "Ba4N2Cl", "space_group": "R-3m", "property": "relaxed structure and formation energy", "method": {"name": "r²SCAN+rVV10", "program": "dft", "known_error": "On layered crystals in our tests, it missed measured formation enthalpies by 0.08 eV per atom and volumes by 1.9% on average. Its competing phases and elements may have used any of our builds. Put on one zero, their energies agreed within 0.13 meV per atom in nine of ten, but about one magnetic run in fifty ended in another state."}, "notes": ["A learned potential took the relaxation's first steps, and DFT finished it. No distortion of lower symmetry was looked for, except any that an order of spins or orbitals brings, so the crystal may be unstable against one.", "The hull is built from a list of measured and predicted phases of these elements, in the same method. Most of those were relaxed by a learned potential and then loosely by DFT, which in a few left the potential's cell as it was.", "The states at the Fermi level are averaged over about 0.1 eV.", "A label such as Ba1 counts that element's sites, in the structure's order.", "The formation energy is relative to bcc Ba, N₂ molecules and Cl₂ molecules.", "Our list of phases has no other structure of this formula, so none was compared."], "values": {"formation_energy_eV_per_atom": -1.223, "energy_above_hull_meV_per_atom": 1, "cohesive_energy_eV_per_atom": 4.05, "band_gap_eV": 0.0, "states_at_fermi_level_per_eV_per_atom": 0.3, "unenhanced_sommerfeld_coefficient_mJ_per_K2_per_mol_of_atoms": 0.72, "density_g_per_cm3": 4.77, "volume_Å3_per_atom": 30.49, "magnetic_order": "none", "dimensions_of_bonding": 2, "is_polar": false, "nearest_neighbours_Å": {"Ba–N": 2.75, "Ba–Cl": 3.29}, "neighbours": {"Ba1": "3 N at 2.75 Å [BaN₃, with angles of 94°]", "Ba2": "3 N at 2.76 Å and 3 Cl at 3.29 Å [BaN₃Cl₃ octahedron, angles 75 to 95°]", "N": "6 Ba (3 at 2.75 and 3 at 2.76 Å)", "Cl": "6 Ba at 3.29 Å"}, "shortest_distances_of_other_pairs_Å": {"Ba–Ba": 3.77}, "lowest_mixture_of_other_formulas": [{"formula": "Ba2NCl", "space_group": "R-3m", "share_of_atoms": 0.571, "formation_energy_eV_per_atom": -1.664, "structure_is_from": "the Materials Project"}, {"formula": "Ba2N", "space_group": "R-3m", "share_of_atoms": 0.429, "formation_energy_eV_per_atom": -0.637, "structure_is_from": "the Materials Project"}], "energy_above_that_mixture_meV_per_atom": 1}, "structure": {"cell": {"a": 4.022, "c": 45.72}, "sites": [["Ba", "6c", 0, 0, 0.1158], ["Ba", "6c", 0, 0, 0.2824], ["N", "6c", 0, 0, 0.417], ["Cl", "3a", 0, 0, 0]], "relaxed_in": "r²SCAN+rVV10", "before_relaxation": {"source": "a calculated one from the Alexandria database", "space_group": "R-3m", "cell": {"a": 4.105, "c": 46.079}, "sites": [["Ba", "6c", 0, 0, 0.1164], ["Ba", "6c", 0, 0, 0.282], ["N", "6c", 0, 0, 0.4174], ["Cl", "3a", 0, 0, 0]]}}, "notes_on_the_results": {"notes": ["Through its 3 N, Ba1 shares edges with 3 Ba, and corners with 9 Ba (Ba–N–Ba 94 to 180°). Through its 3 N and 3 Cl, Ba2 shares edges with 12 Ba, and corners with 6 Ba (Ba–N/Cl–Ba 180°).", "The strongest bonds, judged by their lengths, form layers, and the shortest contact between those is Ba–Ba at 5.20 Å.", "The relaxed crystal is itself among the listed phases, one from Alexandria.", "No moments survive from a start with parallel spins. The first, coarse run had moments, which died in the relaxation."]}, "run_times": {"relaxation_and_ground_state": ["The learned potential PET-MAD, first guess at the structure, which DFT may not use (7 atoms): 12 s on 4 vCPUs (Intel Xeon).", "r²SCAN+rVV10 single point, 3 runs (7 atoms): from 7 s (196 k-points, light settings) to 12 s (49 k-points, spin-polarised) on 4 vCPUs (Intel Xeon), summing to 30 s.", "r²SCAN+rVV10 relaxation, 2 runs (7 atoms): 11 s (432 k-points, 4 steps) and 23 s (196 k-points, spin-polarised, 7 steps) on 16 vCPUs (Intel Xeon).", "r²SCAN+rVV10 single point with band energies (7 atoms, 200 k-points, bands at 111 k-points): 9 s on 16 vCPUs (Intel Xeon).", "Together these used 14 vCPU-minutes."]}}